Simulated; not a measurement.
{"formula": "Ba2LaTaO6", "space_group": "C2/m", "property": "point defect", "of": {"defect": "Gd on La's site"}, "method": {"name": "HSE06 supercell at one k-point, with the atoms held where r²SCAN left them after a search in PBEsol, and corrected for its size, with the 4f electrons of Gd held in the core, as many as Gd³⁺ has", "program": "VASP 6.6.1, with our DFT code for the band gap and the permittivities, and pydefect 0.10.1 for the correction", "known_error": "This sort of defect wasn't checked systematically, but donors' levels deeper than 0.1 eV were 0.3 eV from measured ones on average, and anion vacancies' 0.5 eV; any level at which the 4f shell of Gd gains or loses an electron is missing, and so is any charge that needs one."}, "notes": ["Charges from +2 to −2 were calculated, in a supercell of 60 atoms whose images lie 10.5 Å apart. There, at one mean-value k-point, away from Γ, VASP relaxed 16 defect structures with PBEsol, and then, with r²SCAN, the best at each charge that the defect held. A relaxation stops, often at its first step in the second functional, once it is predicted to gain under 4 meV more in the first or 8 meV in the second, and that gain is counted. One that runs out of steps may have up to 50 meV left. The size correction (after Kumagai and Oba) uses a static permittivity of 30 to 48 by axis.", "VASP then ran HSE06 on four of the defect's structures and on the perfect cell, with the atoms held. Those are the states that were stable in r²SCAN or might become so, and the hybrid hasn't tested any other charge. The valence-band top is the perfect cell's highest level, moved by r²SCAN's step from its k-point to the true top, and the gap of 5.1 eV is HSE06's by our DFT code. These values leave out spin–orbit coupling, which hardly changes the ground state's gap.", "The 4f electrons of Gd are held in the core, so any band edge, level or trapping that they would bring is left out.", "An electron that might trap itself beside it wasn't sought. This Gd has no valence electron left to give once the defect's charge is 0, so at +2 the further holes are on the host's atoms. Only the nearest neighbours are listed, so longer bonds may be left out.", "In such a compound of Ta, HSE06's gap may be too wide as well as too narrow, and the levels' depths err with it.", "The remaining notes are on the crystal's structure and ground state.", "In a wide-gap oxide of Ti, V, Nb, Ta, Mo or W, the gap in r²SCAN is typically 0 to 15% below the measured edge of absorption, by our tests."], "caution": "Some of these results are doubtful; see the notes after them.", "values": {"host_band_gap_eV": 5.1, "stable_charges": null, "transition_levels": [{"charges": "+2/0", "above_valence_band_eV": null, "below_conduction_band_eV": null}]}, "structure": {"cell": {"a": 10.533, "b": 6.094, "c": 6.169, "beta": 125.14}, "sites": [["Ba", "4i", 0.2479, 0, 0.7412], ["La", "2a", 0, 0, 0], ["Ta", "2d", 0, 0.5, 0.5], ["O", "4i", 0.2738, 0, 0.2023], ["O", "8j", 0.0394, 0.269, 0.3145]], "relaxed_in": "r²SCAN", "starting_structure": "a calculated one from the Materials Project"}, "ground_state": {"method": "r²SCAN", "program": "our DFT code", "energy_above_hull_meV_per_atom": 0, "magnetic_order": "none"}, "notes_on_the_results": {"notes": ["The study in r²SCAN has these doubts. At a charge of +2, but for the move of the valence-band top to HSE06's, holes are bound hardly more deeply than in the perfect crystal, if at all, and may lie on the host. So that charge isn't counted. Whether a charge more positive than 0 is stable isn't known, since that turns on an energy that this method can't give. The hybrid ran only on its structures, so a level beside a charge of +2 isn't settled here either.", "As the Fermi level rises through the gap, the defect's charge seems to go from +2 to 0. (+2/0) isn't settled, and came out 0.83 eV above the valence-band top and 4.26 eV below the conduction-band bottom. It takes more than one electron at once (negative U), and there the charge +1 lies 0.26 eV higher. No negative state was found to be stable in the gap.", "Counting from the valence-band top, the study from r²SCAN's energies, in the same gap, has (+2/0) at 0.75 eV. Not all of that study's levels are settled.", "At a charge of 0, it has 6 O at 2.30 Å, where La had 6 O at 2.39 Å. At a charge of +2, it has 6 O at 2.20 to 2.50 Å, where La had 6 O at 2.39 Å, and 2 O atoms have moved 0.7 to 0.8 Å off their sites, and two O have formed a bond of 1.52 Å.", "At a charge of +2, HSE06 leaves a force of 0.8 eV/Å, net of any in the perfect cell, on an atom, so that state might gain up to some tenths of an eV by relaxing."]}, "run_times": {"this_property": ["Our DFT code, r²SCAN single point (10 atoms, 60 k-points): 7 s on 4 vCPUs (AMD EPYC).", "Our DFT code, HSE06 single point with band energies (10 atoms, 3×3×3 k-mesh, bands at 8 k-points): 31 s on 16 vCPUs (AMD EPYC).", "Our DFT code, r²SCAN single point with band energies (10 atoms, 5×5×5 k-mesh, bands at 4 k-points): 15 s on 4 vCPUs (Intel Xeon).", "Our DFT code, r²SCAN DFPT Γ-point phonons, permittivity and Born charges with their ground state (10 atoms, 60 k-points, further k-points of its own for the field's response): 18 s on 16 vCPUs (AMD EPYC).", "pydefect, finite-size charge corrections, 20 runs: 2 s each on 4 vCPUs, summing to 40 s.", "Its runs, timed or not, include those on the perfect crystal, and the semilocal search for the defect's structures."]}}